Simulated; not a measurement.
{"material": "amorphous SiO₂/largely crystalline HfO₂ with an oxide layer of 75% Ge and 25% Zr", "family": "dipole layers between amorphous silica and largely crystalline hafnia", "design": {"dopant": "Zr", "codopant": "Ge", "share": 75}, "added_cations_1e14_per_cm2": {"Ge": 5.44, "Zr": 1.81}, "method": "Learned potentials made this structure. NEP89 quenched the two films, and PET-MAD relaxed them, and then, with every mass set to 25 u, melted the middle of the stack at 5000 K, held it at 3200 K for 4.5 ps, cooled it to 1400 K in 9 ps and then to 100 K, and relaxed it. r²SCAN at 500 eV (PAW, Γ point, dipole correction) then relaxed it for up to 12 steps, towards 0.12 eV/Å. Atoms tagged 0 stayed where the potentials put them, and those tagged 2 moved as one body. The undoped stacks' and crystalline oxides' values were calculated beforehand in the DFT code, with the same PAW files. A threshold shift is the vacuum step of a blank, which is the same stack with a layer of HfO₂, less this stack's.", "check_against_measurements": "This method missed its check: for six elements, differences between mean shifts were 0.32 V off, where 0.25 was allowed and predicting no change gives 0.44. That supports a large change's direction, and not its size. The other quantities are unchecked. No measured shift was compared for Ge. No measured shift was compared for Zr.", "limits": "There is no silicon channel, gate metal or fixed charge, and the layer was put at the interface by hand. The potentials have no explicit long-range electrostatics. PET-MAD's energies favour large dipoles more than r²SCAN's do, so it probably exaggerates differences between layers. The slab's free faces can set its gap. The melt's height is fixed by an assumed volume for each oxide, which the added thickness mostly repeats.", "note": "This is one small glass. Its step scatters from glass to glass by 0.6 to 1.2 V, depending on the layer, so only the mean of many is a prediction. A state's shares are as the DFT code divides it among the atoms, and another division would give other shares.", "zero_of_the_shifts": "The blank only adds HfO₂ to HfO₂, which should shift nothing, yet its vacuum step lies 0.26 ± 0.05 V from that of the stack with no layer, for an unknown cause. So the zero of these shifts is unsure by about that much, and those from the blank were mostly more negative than the measured ones. This layer's mean shift is negative from the blank and positive from the stack with no layer, so the calculation doesn't show which way it moves a threshold.", "threshold_shift_of_all_cells_V": {"mean": -0.076, "standard_error": 0.07, "cells": 124, "mean_from_the_stack_with_no_layer": 0.179}, "r2SCAN": {"vacuum_step_hafnia_less_silica_eV": -2.125, "slab_gap_eV": 3.745, "highest_filled_state_shares": {"O": 0.95, "Si": 0.0, "Hf": 0.03, "Ge": 0.01, "Zr": 0.0}, "lowest_empty_state_shares": {"O": 0.43, "Si": 0.0, "Hf": 0.51, "Ge": 0.06, "Zr": 0.0}, "threshold_shift_V": 0.555, "largest_force_left_eV_per_angstrom": 0.086, "dopants": {"Ge": {"effective_coordination_number": 4.09, "oxygen_bond_angstrom": 1.765, "share_of_its_oxygens_on_Si": 0.3, "share_of_its_oxygens_on_Hf": 0.61}, "Zr": {"effective_coordination_number": 6.1, "oxygen_bond_angstrom": 2.149, "share_of_its_oxygens_on_Si": 0.18, "share_of_its_oxygens_on_Hf": 0.91}}, "Si_O_Si_bridges": 42, "oxygens_on_one_Si": 12, "O_O_bonds": 0}, "structure_from_the_learned_potentials": {"cell_angstrom": [10.5, 10.5, 29.0], "elements": "O Si Si O O Si Si O O Si O O O O O O Si Si O O O O O Si O O O O O Si O O Si Si Si O O O O O Si O Si O O Si O Si O O O O O O Si Si Si O Si O Si O O O O O Si Si Si O O O O O O O Hf O O Hf Hf O Hf O Hf O O Hf O O O Hf O O Hf O Hf O O Hf O O O O Hf O O O Hf Hf O O O Hf O Hf O Hf O O O Hf O Hf O Hf O O O Hf O O Hf O O Hf O Hf O O O Hf O O O O O O O O Ge O Ge O O O Ge Ge O O O O Ge Zr O O Ge Zr", "tags": "011101101001001000001100111100000101100011010011010001100011010011011000122121121211212112122221111211222212211222212111211221121211122122112122111111111111111111111111", "positions_angstrom": [[3.617, 1.126, 7.368], [0.746, 2.692, 13.259], [10.101, 9.305, 13.376], [8.194, 0.666, 10.381], [2.63, 7.328, 5.541], [6.988, 5.762, 11.793], [2.945, 2.369, 11.331], [6.095, 4.151, 5.778], [7.176, 6.459, 13.25], [1.507, 3.139, 6.164], [9.418, 0.23, 5.995], [1.935, 8.145, 10.032], [2.141, 4.634, 5.925], [0.182, 6.115, 5.987], [6.228, 2.77, 10.057], [10.441, 2.784, 5.832], [6.279, 2.517, 5.968], [1.749, 6.162, 6.317], [7.219, 9.412, 6.846], [8.988, 1.961, 7.918], [4.226, 10.474, 12.777], [0.566, 10.15, 14.357], [2.459, 2.173, 5.267], [8.832, 9.543, 6.948], [10.154, 2.749, 12.069], [4.439, 8.622, 10.894], [0.842, 5.943, 16.088], [1.939, 3.565, 10.838], [9.32, 8.074, 6.551], [2.61, 7.685, 8.637], [4.846, 8.746, 6.308], [6.202, 2.205, 7.567], [6.778, 5.261, 6.769], [7.672, 0.273, 11.885], [9.443, 6.507, 6.923], [0.35, 6.347, 10.919], [6.842, 1.612, 12.365], [1.699, 2.822, 7.759], [9.465, 6.393, 8.554], [7.808, 2.2, 5.516], [1.272, 7.591, 11.423], [5.829, 6.436, 10.868], [3.26, 8.761, 6.084], [9.919, 4.193, 9.627], [5.09, 1.649, 5.252], [9.194, 1.832, 6.293], [3.048, 1.56, 9.898], [5.039, 9.17, 12.294], [9.324, 9.931, 8.446], [8.314, 5.862, 10.898], [3.969, 6.852, 8.95], [2.619, 8.9, 7.562], [6.53, 4.688, 8.268], [0.362, 8.781, 12.032], [6.026, 2.815, 11.651], [3.077, 2.262, 8.395], [6.088, 8.315, 7.214], [6.265, 6.781, 6.724], [9.653, 5.747, 10.018], [2.125, 1.804, 12.72], [3.602, 1.123, 5.737], [4.409, 2.735, 11.883], [8.343, 5.433, 6.424], [1.749, 6.509, 7.925], [9.696, 8.016, 14.295], [3.247, 7.13, 15.557], [5.746, 3.326, 8.645], [9.245, 0.883, 9.153], [5.104, 7.521, 9.921], [5.972, 8.356, 8.847], [3.092, 10.142, 5.234], [4.138, 3.494, 8.495], [8.21, 6.562, 16.113], [0.222, 7.982, 21.742], [0.27, 9.733, 23.697], [1.156, 1.0, 18.067], [1.636, 9.732, 22.222], [9.694, 9.442, 16.8], [6.309, 9.843, 20.001], [6.885, 2.725, 22.241], [0.47, 8.01, 19.5], [5.474, 0.98, 21.752], [8.086, 2.744, 18.14], [1.376, 2.719, 16.377], [9.477, 4.476, 23.333], [2.319, 7.111, 12.582], [8.329, 9.729, 23.762], [2.405, 2.66, 18.093], [4.403, 2.595, 14.775], [7.996, 4.475, 21.954], [6.635, 4.334, 18.108], [6.885, 6.226, 22.24], [3.072, 9.73, 23.757], [8.331, 6.229, 23.762], [1.636, 2.731, 22.22], [4.959, 10.386, 15.675], [5.622, 7.972, 19.344], [4.088, 5.236, 13.771], [4.282, 6.227, 18.876], [6.888, 9.727, 22.236], [1.493, 9.678, 20.155], [8.955, 1.329, 16.876], [5.515, 2.725, 23.713], [5.47, 4.474, 21.754], [1.635, 6.232, 22.222], [2.751, 7.982, 21.938], [1.115, 6.169, 20.178], [8.0, 7.977, 21.949], [9.475, 7.978, 23.332], [5.324, 4.597, 19.586], [6.755, 6.23, 19.973], [5.471, 7.97, 21.754], [8.33, 2.725, 23.766], [9.477, 0.978, 23.331], [5.516, 6.223, 23.713], [3.704, 0.834, 14.441], [0.22, 4.48, 21.741], [5.41, 1.247, 19.571], [8.897, 1.438, 19.398], [6.667, 1.128, 18.024], [0.272, 2.731, 23.698], [0.078, 4.14, 15.52], [6.625, 2.777, 20.107], [4.218, 4.479, 23.335], [5.515, 9.727, 23.703], [2.668, 6.254, 17.256], [9.22, 4.452, 19.395], [2.754, 0.979, 21.936], [9.502, 9.501, 19.498], [4.218, 7.978, 23.335], [4.27, 8.794, 18.077], [7.15, 8.155, 18.109], [0.186, 0.732, 19.732], [2.75, 4.484, 21.938], [0.271, 6.229, 23.699], [10.063, 7.55, 16.183], [0.224, 0.985, 21.74], [4.22, 0.978, 23.333], [3.673, 4.452, 16.668], [1.172, 2.788, 20.001], [8.002, 0.977, 21.946], [8.091, 5.831, 18.103], [3.073, 2.73, 23.749], [3.073, 6.232, 23.754], [1.258, 4.083, 13.856], [10.377, 2.113, 14.517], [4.072, 3.044, 19.428], [1.616, 4.585, 18.332], [6.589, 9.554, 11.97], [3.86, 0.99, 18.178], [3.54, 6.9, 13.834], [2.479, 0.064, 15.976], [0.297, 3.004, 10.476], [9.007, 4.164, 16.98], [9.073, 4.679, 14.294], [6.296, 4.682, 15.389], [3.883, 10.121, 17.031], [4.591, 4.281, 15.159], [0.152, 1.412, 9.774], [6.578, 4.233, 12.163], [1.525, 7.832, 17.815], [9.647, 7.009, 18.294], [7.653, 5.547, 14.68], [0.301, 0.775, 16.039], [8.885, 10.28, 12.839], [4.831, 8.018, 13.427], [0.442, 4.531, 19.755], [8.159, 10.083, 18.091]]}, "structure_after_r2SCAN": {"cell_angstrom": [10.5, 10.5, 29.0], "elements": "O Si Si O O Si Si O O Si O O O O O O Si Si O O O O O Si O O O O O Si O O Si Si Si O O O O O Si O Si O O Si O Si O O O O O O Si Si Si O Si O Si O O O O O Si Si Si O O O O O O O Hf O O Hf Hf O Hf O Hf O O Hf O O O Hf O O Hf O Hf O O Hf O O O O Hf O O O Hf Hf O O O Hf O Hf O Hf O O O Hf O Hf O Hf O O O Hf O O Hf O O Hf O Hf O O O Hf O O O O O O O O Ge O Ge O O O Ge Ge O O O O Ge Zr O O Ge Zr", "tags": "011101101001001000001100111100000101100011010011010001100011010011011000122121121211212112122221111211222212211222212111211221121211122122112122111111111111111111111111", "positions_angstrom": [[3.617, 1.126, 7.368], [0.684, 2.921, 13.122], [10.06, 9.505, 13.245], [8.166, 0.787, 10.33], [2.63, 7.328, 5.541], [6.96, 5.842, 11.75], [2.933, 2.462, 11.272], [6.095, 4.151, 5.778], [7.12, 6.697, 13.118], [1.507, 3.139, 6.164], [9.418, 0.23, 5.995], [1.898, 8.185, 9.99], [2.141, 4.634, 5.925], [0.182, 6.115, 5.987], [6.216, 2.838, 10.08], [10.441, 2.784, 5.832], [6.279, 2.517, 5.968], [1.749, 6.162, 6.317], [7.219, 9.412, 6.846], [8.988, 1.961, 7.918], [4.184, 10.677, 12.592], [0.512, 10.346, 14.248], [2.459, 2.173, 5.267], [8.832, 9.543, 6.948], [10.13, 2.85, 11.913], [4.398, 8.689, 10.83], [0.792, 6.314, 15.883], [1.946, 3.626, 10.693], [9.32, 8.074, 6.551], [2.61, 7.685, 8.637], [4.846, 8.746, 6.308], [6.202, 2.205, 7.567], [6.778, 5.261, 6.769], [7.622, 0.418, 11.821], [9.443, 6.507, 6.923], [0.276, 6.437, 10.939], [6.799, 1.731, 12.366], [1.699, 2.822, 7.759], [9.465, 6.393, 8.554], [7.808, 2.2, 5.516], [1.179, 7.721, 11.368], [5.792, 6.467, 10.828], [3.26, 8.761, 6.084], [9.959, 4.24, 9.532], [5.09, 1.649, 5.252], [9.194, 1.832, 6.293], [3.063, 1.568, 9.902], [4.996, 9.35, 12.176], [9.324, 9.931, 8.446], [8.278, 5.812, 10.849], [3.969, 6.852, 8.95], [2.619, 8.9, 7.562], [6.53, 4.688, 8.268], [0.281, 8.968, 11.886], [5.993, 2.939, 11.661], [3.077, 2.262, 8.395], [6.088, 8.315, 7.214], [6.265, 6.781, 6.724], [9.642, 5.76, 10.01], [2.083, 1.995, 12.678], [3.602, 1.123, 5.737], [4.369, 2.857, 11.883], [8.343, 5.433, 6.424], [1.749, 6.509, 7.925], [9.629, 8.216, 14.133], [3.224, 7.453, 15.437], [5.746, 3.326, 8.645], [9.253, 0.889, 9.133], [5.077, 7.558, 9.906], [5.972, 8.356, 8.847], [3.092, 10.142, 5.234], [4.138, 3.494, 8.495], [8.17, 6.932, 15.958], [0.14, 8.478, 21.507], [0.188, 10.229, 23.462], [1.12, 1.431, 17.857], [1.554, 10.227, 21.987], [9.612, 9.842, 16.603], [6.264, 10.324, 19.776], [6.803, 3.22, 22.005], [0.412, 8.503, 19.269], [5.392, 1.475, 21.517], [8.002, 3.181, 17.896], [1.306, 3.128, 16.164], [9.395, 4.971, 23.097], [2.212, 7.35, 12.569], [8.247, 10.225, 23.527], [2.365, 3.116, 17.84], [4.404, 2.908, 14.705], [7.914, 4.97, 21.718], [6.577, 4.8, 17.909], [6.803, 6.721, 22.005], [2.99, 10.225, 23.521], [8.249, 6.725, 23.527], [1.554, 3.226, 21.984], [4.943, 10.702, 15.484], [5.557, 8.457, 19.129], [4.013, 5.499, 13.672], [4.199, 6.686, 18.668], [6.806, 10.222, 22.0], [1.432, 10.165, 19.926], [8.889, 1.714, 16.685], [5.433, 3.221, 23.477], [5.388, 4.97, 21.519], [1.553, 6.727, 21.986], [2.669, 8.478, 21.703], [1.067, 6.652, 19.935], [7.918, 8.472, 21.713], [9.393, 8.473, 23.097], [5.246, 5.056, 19.358], [6.67, 6.706, 19.763], [5.389, 8.466, 21.518], [8.248, 3.22, 23.53], [9.395, 1.474, 23.096], [5.434, 6.719, 23.478], [3.73, 1.164, 14.222], [0.138, 4.976, 21.505], [5.338, 1.727, 19.338], [8.816, 1.914, 19.179], [6.578, 1.593, 17.784], [0.19, 3.226, 23.462], [0.034, 4.53, 15.318], [6.55, 3.25, 19.882], [4.136, 4.974, 23.099], [5.432, 10.223, 23.468], [2.602, 6.65, 17.118], [9.151, 4.946, 19.202], [2.672, 1.475, 21.701], [9.45, 9.986, 19.266], [4.136, 8.474, 23.099], [4.154, 9.273, 17.936], [7.058, 8.612, 17.884], [0.11, 1.222, 19.5], [2.667, 4.979, 21.703], [0.189, 6.725, 23.463], [10.053, 7.941, 16.032], [0.142, 1.48, 21.505], [4.138, 1.473, 23.097], [3.611, 4.785, 16.565], [1.095, 3.266, 19.783], [7.92, 1.473, 21.71], [8.026, 6.284, 17.948], [2.991, 3.226, 23.514], [2.991, 6.728, 23.518], [1.164, 4.354, 13.625], [10.299, 2.384, 14.372], [4.005, 3.496, 19.244], [1.528, 5.027, 18.111], [6.546, 9.702, 11.849], [3.819, 1.471, 17.917], [3.498, 7.165, 13.732], [2.455, 0.492, 15.749], [0.319, 3.019, 10.331], [8.983, 4.56, 16.792], [8.987, 4.957, 14.12], [6.252, 5.028, 15.293], [3.834, 10.56, 16.826], [4.564, 4.593, 15.066], [0.186, 1.39, 9.727], [6.519, 4.347, 12.211], [1.423, 8.266, 17.552], [9.568, 7.479, 18.125], [7.621, 5.875, 14.58], [0.249, 1.095, 15.861], [8.828, 10.47, 12.784], [4.801, 8.263, 13.364], [0.375, 5.003, 19.532], [8.082, 10.546, 17.861]]}, "run_times": ["melt and quench of 2 cells with the learned potential PET-MAD, 64 runs (168 atoms): 2,061 to 5,232 s each on 4 vCPUs (AMD EPYC, Intel Xeon).", "r²SCAN relaxation, 128 runs (168 atoms): 105 to 713 s each on 16 vCPUs (AMD EPYC, Intel Xeon).", "HSE06 single point, 3 runs (168 atoms): 410 to 518 s each on 16 vCPUs (AMD EPYC)."]}